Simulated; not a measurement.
{"formula": "Sn", "space_group": "Fm-3m", "property": "orbital make-up of the electronic states", "method": {"name": "r²SCAN, with Löwdin's projections of the states", "program": "our DFT code", "known_error": "In our tests on 61 crystals, our DFT code and VASP agreed within 0.05 eV on a centre and 1 point on a share nine times in ten, but another choice of orbitals often changes a share by 10 to 60% of itself, and typically moves a centre by 0.1 eV, or by 0.3 for an early metal's d and 0.7 for a metal's p."}, "notes": ["Our DFT code projects the states on free atoms' orbitals, made orthogonal by Löwdin's method, and our own script averages over energy, so counts and shares are approximate.", "A shell's centre is the mean energy of the middle 80% of its filled states, over all its element's atoms, and its marks are the means around their 10% and 90% points. Its count includes its share of the bonds, so a formally empty shell has one too.", "Energies are from the Fermi level, and states are counted down to −17 eV. A shell may have gaps between its marks, so its centre is a mean and needn't be a level. Weight in a distant band can pull a mark far out, and the centre too.", "Densities of states are of both spins, and are converged to about 5%, except beside narrow peaks and in dips. Those at the Fermi level are averaged over about 0.1 eV, so beside a steep edge they take in its tail.", "The rest of the states lies in shells that aren't named, such as most elements' outer s, or in no orbital, as between the atoms.", "These states are calculated without spin–orbit coupling, which would split Sn 5p.", "The remaining notes are on the crystal's structure and ground state.", "r²SCAN puts grey tin, the reference for Sn, about 0.1 eV per atom too far below white tin, the metal (against the real difference in Mehl et al., arXiv:2010.07168). So a metal's formation energy can be about 0.1 eV too high for each Sn atom, as our fit to measured intermetallics also finds, with a wide scatter. That changes its energy above the hull only where elemental Sn is a competing phase."], "caution": "The crystal's structure or ground state is in some doubt; see the notes after the results.", "values": {"filled_shells": {"Sn 5s": {"electrons_per_atom": 1.7, "centre_eV": -6.49, "lower_mark_eV": -10.0, "upper_mark_eV": -1.8}, "Sn 5p": {"electrons_per_atom": 2.2, "centre_eV": -3.42, "lower_mark_eV": -8.7, "upper_mark_eV": -0.6}}, "states_at_the_fermi_level_per_eV_per_atom": 0.51, "mean_states_per_eV_per_atom_in_ranges_from_the_fermi_level": {"−1.5 to 0 eV": 0.49, "−0.3 to 0 eV": 0.49, "0 to 0.3 eV": 0.51, "0 to 1.5 eV": 0.56}, "shares_at_the_fermi_level_percent": {"Sn 5p": 80, "Sn 5s": 16, "the rest": 4}, "states_at_the_fermi_level_per_eV_per_atom_of_its_element": {"Sn 5s": 0.084, "Sn 5p": 0.41}}, "structure": {"cell": {"a": 4.781}, "sites": [["Sn", "4a", 0, 0, 0]], "relaxed_in": "r²SCAN", "starting_structure": "a calculated one from the Materials Project"}, "ground_state": {"method": "r²SCAN", "program": "our DFT code", "energy_above_hull_meV_per_atom": 246, "magnetic_order": "none"}, "notes_on_the_results": {"notes": ["Within 1.5 eV of the Fermi level the density of states, per eV and atom and averaged over about 0.1 eV, is highest (0.61) at the upper end of that range. Within 1.5 eV of the Fermi level it is lowest (0.48) at −0.30 eV.", "The remaining notes are on the crystal's structure and ground state.", "The crystal's relaxation began in space group Immm with 1 atom in the primitive cell, and ended within 0.03 Å of the higher symmetry of space group Fm-3m.", "Started from a learned potential's guess instead, DFT relaxes the crystal into another form, with space group I4/mmm and 27.22 Å³ per atom, which is 16 meV per atom lower.", "Another structure of this formula, a measured one (COD 9008568) in space group Fd-3m, lies 246 meV per atom below the crystal."]}, "run_times": {"this_property": ["Our DFT code, r²SCAN single point with density of states (1 atom, 15×15×15 k-mesh, 27×27×27 k-mesh for the density of states): 7 s on 4 vCPUs (AMD EPYC)."]}}